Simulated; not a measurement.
{"formula": "La2Ir4GaSi3", "space_group": "P-4m2", "property": "optical response and colour of a metal", "method": {"name": "r²SCAN", "program": "dft", "known_error": "In our tests on 21 metals, its reflectance near 633 nm missed the measured one by 4 percentage points in the median, but by 19 to 28 in copper, TiN and AuAl₂, and in an earlier test by 38 in VN."}, "notes": ["The spectrum is that of independent particles, without local fields or spin–orbit coupling. The free electrons' damping isn't calculated, but taken as 0.1 eV. The transitions between bands are smeared by 0.1 eV, and their lifetimes, which would smooth peaks and dips, are left out.", "A reflectance is a flat surface's at normal incidence, and the colour is that of its mirror reflection in daylight. They and ε are means over polarisations. The film is free-standing and has that mean ε, and the sunlight is AM1.5G. The sphere is far smaller than the wavelength, and a value for a range is a mean over photon energy.", "r²SCAN misplaces the f levels of La, so the transitions from or to them are unreliable.", "The lowest plasmon is taken as the first energy at which ε₁ rises through zero with an ε₂ under 2, or under 5 if that zero is sharp. The strongest peak of energy loss can lie far higher. Over 8 eV ε₁ often grazes zero, so the plasmon can be many eV wide, and another zero could have counted. Its energy hasn't been tested against measurement."], "structure": {"cell": {"a": 4.204, "c": 10.094}, "sites": [["La", "2g", 0, 0.5, 0.2541], ["Ir", "1a", 0, 0, 0], ["Ir", "1b", 0.5, 0.5, 0], ["Ir", "2g", 0, 0.5, 0.6346], ["Ga", "1c", 0.5, 0.5, 0.5], ["Si", "1d", 0, 0, 0.5], ["Si", "2g", 0, 0.5, 0.8751]], "relaxed_in": "r²SCAN", "starting_structure": "a calculated one from the Alexandria database"}, "values": {"unscreened_plasma_energy_of_free_electrons_eV": 3.86, "least_unscreened_plasma_energy_over_polarisations_eV": 2.63, "polarisation_of_plasmon_and_onset": "across c", "lowest_plasmon_eV": 16.31, "interband_onset_eV": null, "reflectance_percent": {"450 nm": 44, "550 nm": 48, "633 nm": 51, "650 nm": 53}, "permittivity_at_633_nm": {"ε1": 0.13, "ε2": 15}, "interband_ε2": {"0.5 eV": 44, "0.75 eV": 32, "1 eV": 30, "1.25 eV": 22, "1.5 eV": 27, "2 eV": 15, "3 eV": 13, "5 eV": 7.7}, "colour_CIELAB": {"L*": 75, "a*": 0, "b*": 4, "C*": 4}, "sunlight_absorbed_by_an_opaque_piece_percent": 46, "daylight_through_a_10_nm_film_percent": 28, "width_of_hyperbolic_range_eV": 0.0, "absorption_of_a_small_sphere_in_water_um2_per_um3": {"400 to 700 nm": 16, "700 to 1350 nm": 5.5}, "mean_interband_ε2_from_800_to_2500_nm": 29}, "ground_state": {"method": "r²SCAN", "program": "dft", "energy_above_hull_meV_per_atom": 21, "magnetic_order": "none"}, "notes_on_the_results": {"notes": ["The free electrons' plasma energy is 3.86 eV (4.3 across c and 2.6 along c). The plasmon is given for light polarised across c, where the crystal conducts best. That polarisation's ε₁ first rises through zero at 1.10 eV, but with an ε₂ of 17 that is too damped to count as a plasmon. The lowest zero that is sharp, or has little loss, is the plasmon at 16.31 eV.", "For light polarised across c, the ε₂ of the transitions between bands is already over 1 at 0.3 eV, the lowest energy that is looked at, so no onset is given. A clear window, in which it stays under 1 just above the plasmon, is looked for only where the plasmon lies under 5 eV.", "At 633 nm, by axis, ε is 3.7 + 16i across c and −7.0 + 14i along c. Depending on the polarisation, it reflects 47% across c and 60% along c, a contrast of 13 points.", "The absorption of a small sphere of it in water has no strong, clear peak between 0.5 and 5 eV, but rises to 44 μm² per μm³ by 5 eV. The sphere's plasmon needs ε₁ near −3.5 and a small ε₂.", "From 0.3 eV, the lowest energy that is looked at, to 1.07 eV, ε₁ is negative for one polarisation and positive for another, and that is the widest of several such stretches. But to count as hyperbolic it has to be larger in size than ε₂ in both, and no such range is 0.05 eV wide. Within that stretch it comes nearest at 0.68 eV, where ε is −26 + 31i across c and 33 + 43i along c."]}, "run_times": {"this_property": ["r²SCAN single point with independent-particle optics (10 atoms, 300 k-points, 75-point k-mesh for the optics, 158 bands, k·p interpolation between the k-points): 59 s on 4 vCPUs (AMD EPYC)."]}}